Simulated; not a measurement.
{"property": "capture of carriers at a defect's level", "host": "diamond", "formula": "C", "space_group": "Fd-3m", "defect": "F on a site of C", "symbol": "F_C", "level": "(+1/0)", "series": ["Capture at the levels of F_C in diamond", "Capture at the (+1/0) level of F_C in diamond, alone and with a neighbouring defect", "Capture at the (+1/0) level of defects on a site of C in diamond", "Capture at the (+1/0) level of F on a group-IV site, in several hosts"], "method": "Every value is calculated by DFT, and not measured, in our plane-wave PAW DFT code. Each is under its method's name: the screened hybrid HSE06; DD-r²SCAN, which is r²SCAN with a share of 1/ε∞ = 0.173 of unscreened exact exchange; the middle-range hybrid HISS; or plain r²SCAN, whose gap is too narrow. The cell has 216 sites, on r²SCAN's lattice, with a shifted 2×2×2 k-mesh and smooth cutoffs centred on 510 eV (HSE06 and HISS) and 570 eV (DD-r²SCAN and r²SCAN). Each charge's start came from a search of many sites, shapes and spins in r²SCAN and HSE06. HSE06 relaxed those starts. To find two states that a downhill path joins, one charge's structure is then given the other charge and relaxed. Each method relaxed both states at those spins, and followed each along the line through the minima, with closed shells kept unpolarised. Lower electronic states were searched for at both minima's structures, and not at the other points. The points take a looser SCF tolerance than the default, which moved a test's energy by under 0.2 meV. Where the carrier leaves its orbital on the defect, the difference of the two curves is extended as a straight line. Levels have Kumagai and Oba's correction (Phys. Rev. B 89, 195205), and count from that method's own band edges. Cross-sections follow Alkauskas, Yan and Van de Walle (Phys. Rev. B 90, 075202), on each method's anharmonic curves. All take HSE06's electron–phonon coupling with the bands within 26 meV of the edge, uncorrected for the cell's charge, and a point charge's Sommerfeld factor at HSE06's harmonic mean mass. That analysis is by our own code. There is no spin–orbit coupling, dispersion term, vibrational entropy or narrowing of the gap by vibrations.", "lab_check": {"result": "This kind missed most of the marks that were set before it was compared with measurements. Only its levels passed. The figures are HSE06's, mostly for Si, Ge and GaN, and no gate oxide or silicon nitride was checked.", "levels": "Passed in HSE06 and DD-r²SCAN, and missed in the other two. 55 of 57 were found, and missed by 0.13 eV on average (10% of the gap), and by up to 0.67. DD-r²SCAN's missed by 0.13, HISS's by 0.18 and r²SCAN's by 0.28. Differences within a host missed by 0.14 eV, which is 90% of their mean size, though those over 0.2 eV had the right sign in 93% of pairs. The only three in oxides (Ga₂O₃ and ZnO) were all about 0.4 eV too shallow (34 to 71% of their depth). HSE06's gaps of GaN and AlN are 8% too narrow, and the other hybrids' 5 to 16% too wide. Oxides' gaps may be further off.", "relaxation_energies": "Missed. 20 were too large by 0.17 eV on average (53% of the measured mean), as an offset and not a factor, and the other hybrids' were larger still. In GaN about 0.07 eV of that comes from how the measured ones are defined. Changes within a host were good to 28%, and those over 0.1 eV had the right sign in 96% of pairs. Ten phonon energies were 37% too low, largely as they leave out the ions beyond the cell.", "light": "Missed. All 16 energies were too low, by 0.45 eV on average (17%; DD-r²SCAN's missed by 12% and HISS's by 11%) and by up to 1.3 in ZnO, though changes over 0.2 eV within a host all had the right sign. Ten widths in GaN were within 11% on average, but their order was unreliable.", "cross_sections": "Missed badly. 30 of 44 got a value. The 16 that release under three times their relaxation energy were off by a median factor of 10, and by up to 10⁵. The other 14 were off by a median factor of about 6,000, and by up to 10¹⁰ or more, nearly all too low, as were all 7 at attractive centres.", "barriers": "Missed. The cross-sections' own had a value for only 11, which missed by 0.02 eV on average, or as much as their size. Of the 16 classical barriers on the curves, 8 were under 0.1 eV, and the rest were 0.12 to 2.3 eV. So a high barrier or a small cross-section here doesn't show that the real capture is slow."}, "known_error": "A random sample, of 69 levels of 25 defects, was repeated in HSE06 in a cell about twice as large, at one k-point. In gaps over 2 eV the levels moved by 0.3% of the gap on average, the relaxation energies by 1.5% of their mean and the barriers by 5% of theirs. In narrower gaps those were 1.3%, 7% and 27%, the last mostly in a few cases. Cross-sections typically moved under twofold, but at worst by over 10⁵ (in Ge). By the later, fuller set of those repeats, about one in nine distances between the minima, and one in seven Huang–Rhys factors, moved by 10% or more. Searching 26 crossings in all coordinates changed their barriers by about 20% of their mean, and lowered 5 by over 0.1 eV. In a small cell, VASP's HSE06 repeated 172 sums of the two relaxation energies to 0.3% of their mean in the wider gaps, and to 0.5% in the narrower. In one more it ended in another electronic state, and was 55% higher. A barrier that rests on an extended curve is rough. Searching 47 defects again, with three times the random moves, found a state that was over 0.1 eV lower at 5 of their 154 stable charges (3%), all in oxides.", "definitions": "Q is the mass-weighted distance along the straight line from the higher charge's minimum (x = 0) to the lower's (x = 1). A charge's relaxation energy is its energy at the other's structure above its own minimum. Its phonon energy is from the cell's curvature along Q about that minimum, and its Huang–Rhys factor counts the phonons in its relaxation. A barrier on the curves is the least classical energy at which the two states meet, with the carrier at its band's edge. Tunnelling or a crossing off the line can make a real activation energy far lower, and a repulsive centre's field adds to it. Marcus's is (released − λ)²/4λ, for the mean relaxation energy λ, where the two are within twofold. A capture is inverted if it releases more than the final charge's relaxation energy. Light's energies are vertical ones, between the level and that band's edge. They're given where they lie in the gap and both charges keep the carrier on the defect, and don't show that it glows. A width is at half height, for a Gaussian. It takes one vibration along the line for all those in the cell, and so is narrower than they would give wherever soft and stiff ones both take part. A cross-section is for direct capture by many phonons alone, into one final structure, and is the coefficient over √(3kT/m), with the density-of-states mass. It leaves out capture through excited or hydrogen-like states, other vibrations, Auger capture and light, so a real one can be far larger. The carrier is taken to be in its band, though many oxides trap holes by themselves. A host's atom between the sites, with an empty site beside it, has sometimes just swung aside by about 1 Å, with its bonds whole. A small v is a vacancy.", "notes_with_values_in_HSE06_unless_they_name_another_method": ["Some of these results are doubtful; see the notes after them."], "band_gap_eV": {"HSE06": 5.3, "DD-r²SCAN": 5.59, "HISS": 6.02, "r²SCAN": 4.36}, "level_above_valence_band_eV": {"HSE06": 1.24, "DD-r²SCAN": 1.17, "HISS": 1.33, "r²SCAN": 0.84}, "distance_between_the_minima_u½Å": {"HSE06": 0.72, "DD-r²SCAN": 0.84, "HISS": 1.33, "r²SCAN": 0.49}, "longest_move_of_an_atom_Å": {"HSE06": 0.15, "DD-r²SCAN": 0.17, "HISS": 0.28, "r²SCAN": 0.1}, "states": [{"charge": 1, "net_spin_μB": 0, "structure_in_HSE06": "One F lies 0.37 Å from a 4-fold site of C, with 1 C at 1.40 Å.", "relaxation_energy_eV": {"HSE06": 0.14, "DD-r²SCAN": 0.18, "HISS": 0.3, "r²SCAN": 0.12}, "phonon_energy_meV": {"HSE06": 48, "DD-r²SCAN": 47, "HISS": 35, "r²SCAN": 61}, "Huang_Rhys_factor": {"HSE06": 3.0, "DD-r²SCAN": 3.8, "HISS": 8.4, "r²SCAN": 1.9}}, {"charge": 0, "net_spin_μB": 1, "structure_in_HSE06": "One F lies 0.43 Å from a 4-fold site of C, with 1 C at 1.34 Å.", "relaxation_energy_eV": {"HSE06": 0.26, "DD-r²SCAN": 0.35, "HISS": 0.94, "r²SCAN": 0.14}, "phonon_energy_meV": {"HSE06": 65, "DD-r²SCAN": 64, "HISS": 64, "r²SCAN": 73}, "Huang_Rhys_factor": {"HSE06": 4.0, "DD-r²SCAN": 5.5, "HISS": 15.0, "r²SCAN": 1.9}}], "electron_capture": {"reaction": "F_C(+1) + e⁻ → F_C(0)", "centre": "attractive", "energy_released_eV": {"HSE06": 4.06, "DD-r²SCAN": 4.42, "HISS": 4.69, "r²SCAN": 3.52}, "barrier_rests_on_an_extended_curve_in": "HISS and r²SCAN", "barrier_on_the_curves_eV": {"HSE06": "not found, as the level stops moving", "DD-r²SCAN": "not found, as the level stops moving", "HISS": "over 2.5", "r²SCAN": "over 2.5"}, "Marcus's_barrier_eV": {"HSE06": "over 2.5", "DD-r²SCAN": "over 2.5", "r²SCAN": "over 2.5"}, "emitted_light_eV": {"HSE06": 3.8, "DD-r²SCAN": 4.07, "HISS": 3.76, "r²SCAN": 3.38}, "its_width_at_0_K_eV": {"HSE06": 0.36, "DD-r²SCAN": 0.41, "HISS": 0.79, "r²SCAN": 0.24}, "absorbed_light_that_frees_the_carrier_eV": {"HSE06": 4.2, "DD-r²SCAN": 4.59, "HISS": 4.99, "r²SCAN": 3.64}, "doubts_on_the_cross_section": "An attractive centre often captures much faster through its hydrogen-like states.", "direct_multiphonon_cross_section_at_300_K_cm²": {"HISS": "under 1e-24", "r²SCAN": "under 1e-24"}, "in_HSE06": {"coupling_eV_per_u½Å": 0.02, "coupling_taken_at": "F_C(0)", "Sommerfeld_factor_at_300_K": 17.0}}, "hole_capture": {"reaction": "F_C(0) + h⁺ → F_C(+1)", "centre": "neutral", "energy_released_eV": {"HSE06": 1.24, "DD-r²SCAN": 1.17, "HISS": 1.33, "r²SCAN": 0.84}, "barrier_on_the_curves_eV": {"HSE06": "not found, as the level stops moving", "DD-r²SCAN": "not found, as the level stops moving", "HISS": "not found, as the level stops moving", "r²SCAN": "over 2.5"}, "Marcus's_barrier_eV": {"HSE06": 1.32, "DD-r²SCAN": 0.78, "r²SCAN": 0.97}, "emitted_light_eV": {"HSE06": 1.09, "DD-r²SCAN": 0.99, "HISS": 1.03, "r²SCAN": 0.72}, "its_width_at_0_K_eV": {"HSE06": 0.14, "DD-r²SCAN": 0.14, "HISS": 0.21, "r²SCAN": 0.2}, "absorbed_light_that_frees_the_carrier_eV": {"HSE06": 1.5, "DD-r²SCAN": 1.52, "HISS": 2.26, "r²SCAN": 0.98}, "direct_multiphonon_cross_section_at_300_K_cm²": {"r²SCAN": 2.8e-22}, "in_HSE06": {"coupling_eV_per_u½Å": 0.06, "coupling_taken_at": "F_C(+1)", "Sommerfeld_factor_at_300_K": 1.0}}, "agreement_between_methods": {"the_level_lies": {"in the gap's lower half": "HSE06, DD-r²SCAN, HISS and r²SCAN"}, "the_electron's_capture_is": {"inverted": "HSE06, DD-r²SCAN, HISS and r²SCAN"}, "the_hole's_capture_is": {"inverted": "HSE06, DD-r²SCAN, HISS and r²SCAN"}, "range_of_λ_among_the_hybrids_as_percent_of_its_mean": 115}, "atoms_in_HSE06": {"orbital_that_takes_the_carrier": "By Löwdin's projections at x = 0.5 and one k-point, which can make like atoms differ, it has 53% on C2 (mostly p), 13% on C3 (mostly p) and 5% on F1 (mostly p), and 4% on the half of the atoms that is furthest from the defect.", "bonds_and_near_distances_that_change_most_Å_from_+1_to_0": ["C1–F1 1.403 → 1.336", "C7–C11 1.578 → 1.545", "C4–C8 1.539 → 1.520", "C6–C10 1.558 → 1.542", "C9–C5 1.558 → 1.544", "C11–C12 1.537 → 1.526"], "columns": "atom | place at x = 0, in Å from the defect's middle | move to x = 1, in Å | moments at x = 0 and 1, in μB", "nearest_atoms": ["F1 | 0.00 0.00 0.00 | -0.10 0.05 0.10 | 0.00 0.07", "C1 | -0.85 -0.73 0.85 | -0.02 0.00 0.02 | 0.00 0.01", "C2 | 1.20 -0.76 -1.20 | 0.01 0.02 -0.01 | 0.00 0.53", "C3 | -0.89 1.36 -1.21 | 0.00 0.00 -0.01 | 0.43 0.53", "C4 | -1.64 0.29 1.64 | -0.03 -0.01 0.02 | 0.00 0.00", "C5 | 0.15 -1.49 -1.95 | 0.01 0.00 0.00 | 0.00 0.03", "C6 | 1.95 -1.49 -0.15 | 0.01 0.00 -0.01 | 0.00 0.03", "C7 | 1.93 0.30 -1.93 | 0.03 -0.01 -0.03 | 0.00 0.04", "C8 | -2.53 -0.60 2.53 | -0.01 0.00 0.01 | 0.00 0.00", "C9 | 1.05 -2.40 -2.85 | -0.01 0.00 0.00 | 0.00 0.03", "C10 | 2.85 -2.40 -1.05 | 0.00 0.00 0.01 | 0.00 0.03", "C11 | 2.84 -0.61 -2.84 | 0.01 0.02 -0.01 | 0.00 0.04", "C12 | 3.72 0.30 -3.71 | 0.01 0.00 -0.01 | 0.00 0.01"]}, "curves_in_HSE06": {"columns": "x | Q in u½Å | the cell's energy in eV above its own minimum, of F_C(+1) | of F_C(0). Brackets mark a point that the curve leaves out, as one charge's electrons are changing their state there or before it, and a dash one that wasn't obtained.", "points": ["-3.83 | -2.76 | 2.738 | –", "-3.09 | -2.23 | 1.505 | –", "-2.11 | -1.52 | 0.621 | (1.878)", "-0.98 | -0.71 | 0.131 | 0.989", "0.00 | 0.00 | 0.000 | 0.263", "0.25 | 0.18 | 0.009 | 0.149", "0.50 | 0.36 | 0.036 | 0.066", "0.75 | 0.54 | 0.083 | 0.017", "1.00 | 0.72 | 0.142 | 0.000", "1.73 | 1.25 | 0.359 | 0.139", "2.51 | 1.81 | 0.898 | 0.597", "3.32 | 2.40 | 1.783 | 1.398", "4.17 | 3.01 | 3.070 | 2.599"]}, "host_crystal": {"primitive_cell_Å": ["0.0000 1.7799 -1.7799", "-1.7799 -1.7799 0.0000", "0.0000 1.7799 1.7799"], "supercell_matrix": [[-3, 0, 3], [-3, 0, -3], [-3, -6, -3]], "nearest_image_Å": 10.7, "means_over_directions_in_r²SCAN": {"optical_permittivity": 5.78, "static_permittivity": 5.78}, "masses_of_one_band_and_valley_in_HSE06": {"electron": {"density_of_states": 0.48, "harmonic_mean": 0.37}, "hole": {"density_of_states": 0.61, "harmonic_mean": 0.33}}}, "notes_on_the_results": {"notes_with_values_in_HSE06_unless_they_name_another_method": ["In HSE06 and DD-r²SCAN the level stops moving along the line before it reaches the conduction band. An excited state, which an extended curve may follow, or other motions could still take it there, so this doesn't show that electrons are captured slowly.", "In HSE06, DD-r²SCAN and HISS the level stops moving along the line before it reaches the valence band. An excited state, which an extended curve may follow, or other motions could still take it there, so this doesn't show that holes are captured slowly.", "In r²SCAN the bound on the hole's barrier holds only on this straight line. Two parabolas with the mean relaxation energy would cross at under half that height, so a bent path may be far lower.", "Both charges have opposed moments, counting an atom that isn't listed, and may be broken-symmetry stand-ins for their true spin states."]}, "run_times": ["HSE06 relaxation and search for lower electronic states in our DFT code, 3 runs (216 atoms): 32 to 46 s each on one H100.", "HSE06 in our DFT code: both charges' relaxations, the points of both curves, and the searches for lower electronic states (216 atoms): 318 s on one H100.", "HSE06 relaxation of the perfect supercell, and band edges in the primitive cell, in our DFT code (216 atoms): 13 s on one H100.", "HSE06 electron–phonon couplings with the band edges in our DFT code (216 atoms): 215 s on one H100.", "DD-r²SCAN in our DFT code: both charges' relaxations, the points of both curves, and the searches for lower electronic states (216 atoms): 395 s on one H100.", "DD-r²SCAN relaxation of the perfect supercell, and band edges in the primitive cell, in our DFT code (216 atoms): 15 s on one H100.", "HISS in our DFT code: both charges' relaxations, the points of both curves, and the searches for lower electronic states (216 atoms): 409 s on one H100.", "HISS relaxation of the perfect supercell, and band edges in the primitive cell, in our DFT code (216 atoms): 24 s on one H100.", "r²SCAN in our DFT code: both charges' relaxations, the points of both curves, and the searches for lower electronic states (216 atoms): 1,546 s on 32 vCPUs (AMD EPYC).", "r²SCAN relaxation of the perfect supercell, and band edges in the primitive cell, in our DFT code (216 atoms): 71 s on 32 vCPUs (Intel Xeon)."]}